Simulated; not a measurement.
{"conductor": "TiN (rock salt)", "boundary": "Σ3 (77-5)/(-1 -1 11)[1-10] asymmetric tilt boundary", "disorientation_deg": 60.0, "series": ["The resistance of grain boundaries in TiN (rock salt): the misorientation of the (111) twin, on other planes through [1-10]", "The resistance of the Σ3 (77-5)/(-1 -1 11)[1-10] asymmetric tilt boundary in cubic conductors"], "method": "Landauer transmission at zero bias between two semi-infinite perfect crystals, from plane-wave PAW DFT in our DFT code, in r²SCAN, PBEsol and LAK (the meta-GGA of Lebeda, Aschebrock and Kümmel), all on one structure. The junction's potential comes from a slab of 261 atoms, with about 15 Å or more of each crystal, k-points that span 57 Å or more, Fermi–Dirac occupations at 300 K and no search for lower electronic states. Each crystal's potential comes from a bulk run of its own. The plane waves fade out smoothly around 510 eV in r²SCAN, 480 eV in PBEsol and 570 eV in LAK. The conductance per area, G, is averaged over the electrons' energies at 300 K, with the atoms at rest, and is summed over 381 inequivalent k-points in r²SCAN, on a fixed mesh of 38×38. With G₁ and G₂ the perfect crystals' ballistic conductances, the specific resistance is 1/G − (1/G₁ + 1/G₂)/2, a formula that takes the arriving electrons' directions to be randomised. 1 fΩ m² is 10⁻¹⁵ Ω m². In r²SCAN, PBEsol and LAK we left out the program's second self-consistent run, at 300 K and on refined k-points.", "structure_found_by": "The clean boundary is flat, ordered and at 0 K. 2,136 trials on interatomic potentials, ranked by the learned potential PET-MAD, proposed its forms, at the crystal's own composition. r²SCAN relaxed the best in a periodic bicrystal, whose boundaries are about 14 Å apart, and this is the lowest that ended soundly, or the simplest that ties with it. It was then set between two perfect crystals at r²SCAN's lattice, which were held at the offset of that bicrystal's grains, and r²SCAN relaxed the 20 Å between them again, in a slab with about 7 Å or more of each.", "tests": "On 15 ordered grain boundaries in 11 conductors, 25 Å of each crystal in the slab changed the resistance by at most 0.5%. Relaxing a region about 10 Å thicker around each of those boundaries changed its resistance by at most 2%. As a second code, SIESTA with TBtrans repeated 200 of our smaller ordered boundaries in PBEsol, on the same structures and by the same formula. Of those, 95 had a guest, and 183 were drawn at random. It gave no result on 2 more. Our DFT code's whole resistance differed from SIESTA's by a median 1.3%, and by at most 20%.", "lab_check": "We found no usable measurement of the resistance of a boundary or fault in such a compound. On elemental metals' clean boundaries this method missed its lab check, as in earlier studies, since real polycrystals resisted up to several times as much.", "doubts": ["Some of these results are doubtful; see the notes after them."], "results": {"r²SCAN": {"specific_resistance_fOhm_m2": 1.96, "conductance_per_fOhm_m2": 0.36, "perfect_crystal's_ballistic_conductance_per_fOhm_m2": {"lower grain": 1.31, "upper grain": 1.14}, "percent_of_channels_reflected": {"lower grain": 72.6, "upper grain": 68.5}, "percent_that_must_reflect_for_want_of_a_channel_at_the_same_wavevector_of_this_cell": {"lower grain": 19.0, "upper grain": 7.0}, "change_in_the_resistance_on_every_other_k_point_percent": 0.4}, "PBEsol": {"specific_resistance_fOhm_m2": 1.94, "conductance_per_fOhm_m2": 0.363, "perfect_crystal's_ballistic_conductance_per_fOhm_m2": {"lower grain": 1.31, "upper grain": 1.14}, "percent_of_channels_reflected": {"lower grain": 72.3, "upper grain": 68.2}, "percent_that_must_reflect_for_want_of_a_channel_at_the_same_wavevector_of_this_cell": {"lower grain": 19.0, "upper grain": 7.0}, "change_in_the_resistance_on_every_other_k_point_percent": 0.3}, "LAK": {"specific_resistance_fOhm_m2": 1.97, "conductance_per_fOhm_m2": 0.3595, "perfect_crystal's_ballistic_conductance_per_fOhm_m2": {"lower grain": 1.31, "upper grain": 1.15}, "percent_of_channels_reflected": {"lower grain": 72.6, "upper grain": 68.7}, "percent_that_must_reflect_for_want_of_a_channel_at_the_same_wavevector_of_this_cell": {"lower grain": 19.0, "upper grain": 7.0}, "change_in_the_resistance_on_every_other_k_point_percent": 0.4}}, "range_across_methods_as_percent_of_their_mean": 1.5, "resistivity_that_one_such_boundary_across_a_line_every_10_nm_would_add_uOhm_cm": {"r²SCAN": 19.6, "PBEsol": 19.4, "LAK": 19.7}, "copper_calculated_likewise": {"boundary": "Σ5 (210)[001] symmetric tilt boundary", "specific_resistance_fOhm_m2": {"r²SCAN": 0.142, "PBEsol": 0.14, "LAK": 0.146}, "this_boundary's_over_that": {"r²SCAN": 14, "PBEsol": 14, "LAK": 13}}, "the_boundary": {"about": "In r²SCAN, for the clean boundary in the periodic bicrystal. A bond joins unlike atoms within 2.64 Å. An atom is disturbed if its neighbours lie, as a root mean square, over a tenth of the shortest bond from their places in either grain.", "lattice_constants_A": [4.232, 4.232, 4.232], "energy_J_m2": 2.471, "excess_volume_A3_per_A2": 0.62, "repeat's_area_A2": 49.7, "the_boundary's_plane_is": "no mirror or glide plane", "disturbed_atoms_per_nm2": 58.4, "net_bonds_missing_per_nm2": 24.2, "shortest_distances_A": {"bicrystal": {"N–N": 2.63, "N–Ti": 1.95, "Ti–Ti": 2.8}, "bulk": {"N–N": 2.99, "N–Ti": 2.12, "Ti–Ti": 2.99}}}, "its_electrons": {"method": "r²SCAN", "percent_reflected_at_0.15_eV_below_the_Fermi_level_at_it_and_0.15_eV_above": [72, 71, 69], "least_and_most_Bader_charge_e": {"between_the_crystals": {"Ti": [1.45, 2.01], "N": [-1.91, -1.59]}, "in_the_lower_crystal": {"N": -1.83, "Ti": 1.83}}}, "structure": {"repeat_in_the_plane_A": [[2.9926, 0.0, 0.0], [-1.4963, 16.5948, 0.0]], "lower_crystal": {"fills_the_heights_below_A": 3.884, "vectors_A": [[-2.9926, 0.0, 0.0], [-1.4963, -16.5948, 0.0], [-1.4963, -2.5634, 0.3816]], "atoms_A": [["Ti", -1.496, 16.595, 7.032], ["N", -1.496, 13.357, 8.75]]}, "atoms_between_A": [["Ti", 1.496, 3.907, 3.966], ["N", 1.496, 10.932, 4.166], ["Ti", 0.0, 1.343, 4.352], ["N", 0.0, 8.363, 4.552], ["Ti", 0.0, 15.383, 4.734], ["N", 1.496, 5.796, 4.934], ["Ti", 1.496, 12.822, 5.124], ["N", 0.0, 3.23, 5.31], ["Ti", 0.0, 10.255, 5.485], ["N", 1.496, 0.668, 5.699], ["Ti", 1.496, 7.684, 5.897], ["N", 1.496, 14.706, 6.081], ["Ti", 0.0, 5.118, 6.279], ["N", 0.0, 12.148, 6.45], ["Ti", 1.496, 2.555, 6.649], ["N", 1.496, 9.581, 6.835], ["Ti", 0.0, -0.011, 7.054], ["N", 0.0, 7.017, 7.224], ["Ti", 0.0, 14.046, 7.423], ["N", 1.496, 4.45, 7.596], ["Ti", 1.496, 11.48, 7.772], ["N", 0.0, 1.875, 7.984], ["Ti", 0.0, 8.909, 8.177], ["N", 0.0, 15.913, 8.393], ["Ti", 1.496, 6.343, 8.539], ["N", 1.496, 13.358, 8.758], ["Ti", 0.0, 3.767, 8.896], ["N", 0.0, 10.798, 9.097], ["Ti", 1.496, 1.2, 9.328], ["N", 1.496, 8.223, 9.505], ["Ti", 1.496, 15.245, 9.734], ["N", 0.0, 5.66, 9.874], ["Ti", 0.0, 12.661, 10.089], ["N", 1.496, 3.09, 10.232], ["Ti", 1.496, 10.095, 10.452], ["N", 0.0, 0.523, 10.695], ["Ti", 0.0, 7.634, 10.893], ["N", 0.0, 14.56, 11.062], ["Ti", 1.496, 4.951, 11.223], ["N", 1.496, 11.973, 11.397], ["Ti", 0.0, 2.423, 11.609], ["N", 0.0, 9.481, 11.691], ["N", 1.496, 6.825, 12.132], ["Ti", 0.0, 16.544, 12.148], ["Ti", 1.496, 13.861, 12.458], ["N", 0.0, 4.305, 12.524], ["Ti", 0.0, 11.247, 12.626], ["N", 1.496, 1.824, 12.862], ["N", 1.496, 15.735, 13.216], ["Ti", 0.0, 6.328, 13.384], ["N", 0.0, 13.184, 13.678], ["Ti", 1.496, 3.6, 13.766], ["N", 0.0, 7.944, 14.468], ["Ti", 1.496, 9.246, 14.617], ["N", 0.0, 10.753, 14.674], ["Ti", 1.496, 12.309, 14.865], ["Ti", 1.496, 15.517, 15.162], ["N", 1.496, 0.237, 15.53], ["Ti", 0.0, 1.66, 15.755], ["N", 1.496, 3.187, 15.805], ["Ti", 0.0, 4.682, 16.146], ["N", 1.496, 6.108, 16.317], ["Ti", 0.0, 7.504, 16.458], ["N", 1.496, 9.091, 16.604], ["Ti", 0.0, 10.625, 16.759], ["N", 1.496, 12.084, 16.956], ["Ti", 0.0, 13.577, 17.194], ["N", 1.496, 15.047, 17.358], ["Ti", 0.0, 16.459, 17.581], ["N", 0.0, 1.414, 17.75], ["Ti", 1.496, 2.915, 17.931], ["N", 0.0, 4.372, 18.172], ["Ti", 1.496, 5.857, 18.398], ["N", 0.0, 7.35, 18.557], ["Ti", 1.496, 8.834, 18.72], ["N", 0.0, 10.316, 18.886], ["Ti", 1.496, 11.796, 19.055], ["N", 0.0, 13.288, 19.263], ["Ti", 1.496, 14.771, 19.466], ["N", 0.0, 16.253, 19.682], ["Ti", 0.0, 1.144, 19.869], ["N", 1.496, 2.623, 20.055], ["Ti", 0.0, 4.095, 20.272], ["N", 1.496, 5.591, 20.474], ["Ti", 0.0, 7.088, 20.643], ["N", 1.496, 8.571, 20.813], ["Ti", 0.0, 10.054, 21.02], ["N", 1.496, 11.537, 21.171], ["Ti", 0.0, 13.009, 21.406], ["N", 1.496, 14.496, 21.566], ["Ti", 0.0, 15.976, 21.787], ["N", 0.0, 0.872, 21.95], ["Ti", 1.496, 2.354, 22.17], ["N", 0.0, 3.84, 22.351], ["Ti", 1.496, 5.325, 22.55], ["N", 0.0, 6.813, 22.735], ["Ti", 1.496, 8.303, 22.915], ["N", 0.0, 9.781, 23.117], ["Ti", 1.496, 11.265, 23.279], ["N", 0.0, 12.745, 23.498], ["Ti", 1.496, 14.232, 23.665], ["N", 0.0, 15.712, 23.886], ["Ti", 0.0, 0.605, 24.04]], "upper_crystal": {"fills_the_heights_above_A": 24.16, "vectors_A": [[2.9926, 0.0, 0.0], [1.4963, 16.5948, 0.0], [0.0, 2.9682, 0.3816]], "atoms_A": [["Ti", 0.0, 10.05, 21.011], ["N", 0.0, 6.812, 22.728]]}}, "notes_on_the_results": {"doubts": ["In the transmission's longer slab r²SCAN leaves a force of 0.17 eV/Å on a relaxed atom."]}, "run_times": ["r²SCAN relaxation between two leads, in our DFT code (177 atoms): 282 s on 32 vCPUs (Intel Xeon).", "r²SCAN transmission in our DFT code (261 atoms): 7,915 s on 32 vCPUs (AMD EPYC 9755).", "PBEsol transmission in our DFT code (261 atoms): 6,251 s on 32 vCPUs (AMD EPYC 9755).", "LAK transmission in our DFT code (261 atoms): 10,812 s on 32 vCPUs (Intel Xeon)."]}